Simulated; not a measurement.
{"subject": "Segregation of Cu in place of Si to the Σ5 (210)[001] symmetric tilt boundary of NiSi2 (fluorite)", "series": ["Guests in place of Si at the Σ5 (210)[001] symmetric tilt boundary of NiSi2 (fluorite), in which the guest changes", "Cu in place of Si at the grain boundaries of NiSi2 (fluorite), in which the boundary changes"], "method": "Plane-wave PAW r²SCAN, at a cutoff of 480 eV, with no spin–orbit coupling, zero-point energy or entropy. The periodic cell has 252 sites and one guest for every 1.30 nm² of the boundary, 10.8 Å from its images. Its size is fixed, and its second boundary, whose atoms are held, is 12.9 Å away. The learned potential PET-MAD proposed forms at the boundary from 115 starts. r²SCAN relaxed 9 of those forms, mostly the likeliest to be lowest. The perfect crystal, in a cell of 96 sites, was searched likewise. Throughout, the perfect crystal included, the guest replaces one Si atom. It may prefer another sort of site, which isn't compared here. A guest beside a vacancy wasn't tried, and a large one may lie lower there. Relaxations ran to 0.015 eV/Å, looser than the program's default, on 3 k-points with a Gaussian smearing of 0.25 eV. Each energy is a single point on 19 k-points, at a smearing of 0.15 eV, with a search for lower electronic states, extrapolated to no smearing. In those the program solves a few k-points and interpolates to the rest, which isn't its default, and the search's trials take a coarser mesh. The other cells' meshes are about as dense. The other methods are such single points on r²SCAN's lowest structures, scaled to their own volume of NiSi2: PBEsol (360 eV, lengths × 1.0007) and RPBE (360 eV, lengths × 1.0174). Neighbours are an element's atoms up to 1.25 times as far as its nearest. A segregation energy is a form's energy less that of the guest's lowest form in the perfect crystal, so a negative one means that the boundary binds it. Whether the guest would dissolve or precipitate isn't tested.", "known_errors": "In our tests on 6 cases in conducting compounds, twice the area moved the lowest segregation energy by 0.03 eV on average (3% of the mean size, and at most 0.05 eV), and the change in the work of separation by 0.02 eV on average (2% of the mean size, and at most 0.03 eV). Harder searches on other potentials found a form over 0.05 eV lower, in the bulk or at the boundary, in 1 of 20 random cases, and on the faces in 1 of 20. The wider cells were of NiAl, RuAl and TiN, the searches were in those, ZrN and TaN, and neither had a silicide or an antisite. ", "lab_check": "Too few measurements could be compared to pass or fail our segregation energies in conducting compounds. Against the only one, a loosely measured free energy in NiAl, r²SCAN bound the guest too strongly, by 438% of the measured size.", "clean_boundary": {"method": "r²SCAN", "crystal": "fluorite", "sigma": 5, "disorientation_deg": 36.87, "energy_J_m2": 0.953, "excess_volume_A": 0.22, "roomiest_hole_radius_A": 2.45, "roomiest_hole_radius_in_the_bulk_A": 2.33, "repeat_in_coincidence_cells": 2, "found_by": "A search of 6,243 trials on interatomic potentials, ranked by the learned PET-MAD, varied the grains' slide, the boundary's number of atoms and its repeat, at the crystal's composition. r²SCAN relaxed the lowest candidates, and this is the lowest of those that ended soundly, or the simplest that ties with it. Another form lies within 3% of its energy."}, "in_the_perfect_crystal": [{"form": "in place of Si", "r²SCAN": {"site_without_the_guest": {"neighbours": "4 Ni at a mean 2.33 Å and 6 Si at a mean 2.69 Å", "Voronoi_volume_A3": 14.0}, "guest_to_neighbours_A": {"Ni": [2.46, 2.46, 2.46, 2.46], "Si": [2.6, 2.6, 2.6, 2.6, 2.6, 2.61]}, "guest_Voronoi_volume_A3": 13.9, "largest_move_of_the_host_A": 0.13, "guest_Bader_charge_e": 0.08}}], "at_the_boundary": [{"form": "in place of Si, 2.4 Å from the plane", "such_places_per_nm2": 1.54, "r²SCAN": {"site_without_the_guest": {"neighbours": "4 Ni at a mean 2.38 Å and 6 Si at a mean 2.68 Å", "Voronoi_volume_A3": 14.1}, "guest_to_neighbours_A": {"Si": [2.4, 2.44, 2.5, 2.66, 2.72, 2.76], "Ni": [2.46, 2.49, 2.5, 2.69]}, "guest_Voronoi_volume_A3": 13.9, "largest_move_of_the_host_A": 0.27, "guest_Bader_charge_e": 0.02, "segregation_energy_eV": 0.07}}, {"form": "in place of Si, 2.3 Å from the plane", "such_places_per_nm2": 1.54, "r²SCAN": {"site_without_the_guest": {"neighbours": "4 Ni at a mean 2.41 Å and 6 Si at a mean 2.68 Å", "Voronoi_volume_A3": 14.3}, "guest_to_neighbours_A": {"Si": [2.41, 2.47, 2.49, 2.7, 2.74, 2.74], "Ni": [2.47, 2.51, 2.52, 2.7]}, "guest_Voronoi_volume_A3": 14.1, "largest_move_of_the_host_A": 0.16, "guest_Bader_charge_e": 0.04, "segregation_energy_eV": 0.07}}, {"form": "in place of Si, 0.2 Å from the plane", "such_places_per_nm2": 1.54, "r²SCAN": {"site_without_the_guest": {"neighbours": "3 Ni at a mean 2.33 Å and 6 Si at a mean 2.62 Å", "Voronoi_volume_A3": 14.2}, "guest_to_neighbours_A": {"Ni": [2.44, 2.47, 2.47], "Si": [2.46, 2.47, 2.49, 2.52, 2.53, 2.91]}, "guest_Voronoi_volume_A3": 14.3, "largest_move_of_the_host_A": 0.15, "guest_Bader_charge_e": -0.01, "segregation_energy_eV": 0.09}}, {"form": "in place of Si, 1.0 Å from the plane", "such_places_per_nm2": 1.54, "r²SCAN": {"site_without_the_guest": {"neighbours": "3 Ni at a mean 2.36 Å and 4 Si at a mean 2.53 Å", "Voronoi_volume_A3": 15.1}, "guest_off_that_site_A": 0.39, "guest_to_neighbours_A": {"Si": [2.27, 2.41, 2.44, 2.59, 2.7], "Ni": [2.35, 2.59, 2.72]}, "guest_Voronoi_volume_A3": 15.3, "largest_move_of_the_host_A": 0.22, "guest_Bader_charge_e": -0.06, "segregation_energy_eV": 0.29}}, {"form": "in place of Si, 2.0 Å from the plane", "such_places_per_nm2": 1.54, "r²SCAN": {"site_without_the_guest": {"neighbours": "4 Ni at a mean 2.37 Å and 6 Si at a mean 2.67 Å", "Voronoi_volume_A3": 13.9}, "guest_to_neighbours_A": {"Si": [2.39, 2.45, 2.46, 2.63, 2.72, 2.84], "Ni": [2.45, 2.51, 2.52, 2.61]}, "guest_Voronoi_volume_A3": 13.8, "largest_move_of_the_host_A": 0.23, "guest_Bader_charge_e": 0.02, "segregation_energy_eV": 0.3}}, {"form": "in place of Si, 1.9 Å from the plane", "such_places_per_nm2": 1.54, "r²SCAN": {"site_without_the_guest": {"neighbours": "4 Ni at a mean 2.41 Å and 6 Si at a mean 2.69 Å", "Voronoi_volume_A3": 14.2}, "guest_to_neighbours_A": {"Si": [2.33, 2.38, 2.62, 2.74, 2.8, 2.88], "Ni": [2.46, 2.48, 2.54, 2.67]}, "guest_Voronoi_volume_A3": 14.2, "largest_move_of_the_host_A": 0.15, "guest_Bader_charge_e": 0.01, "segregation_energy_eV": 0.32}}, {"form": "in place of Si, 1.0 Å from the plane (the roomiest site)", "such_places_per_nm2": 1.54, "r²SCAN": {"site_without_the_guest": {"neighbours": "1 Ni at a mean 2.24 Å and 4 Si at a mean 2.42 Å", "Voronoi_volume_A3": 16.6}, "guest_off_that_site_A": 1.42, "guest_to_neighbours_A": {"Si": [2.35, 2.41, 2.43, 2.52, 2.54], "Ni": [2.4, 2.49, 2.55]}, "guest_Voronoi_volume_A3": 14.9, "largest_move_of_the_host_A": 0.23, "guest_Bader_charge_e": -0.08, "segregation_energy_eV": 0.54}}, {"form": "in place of Si, 3.3 Å from the plane (the tightest site)", "such_places_per_nm2": 1.54, "r²SCAN": {"site_without_the_guest": {"neighbours": "4 Ni at a mean 2.31 Å and 6 Si at a mean 2.69 Å", "Voronoi_volume_A3": 13.8}, "guest_to_neighbours_A": {"Ni": [2.42, 2.44, 2.45, 2.47], "Si": [2.48, 2.51, 2.55, 2.64, 2.65, 2.82]}, "guest_Voronoi_volume_A3": 13.8, "largest_move_of_the_host_A": 0.16, "guest_Bader_charge_e": 0.08, "segregation_energy_eV": 0.62}}], "lowest_form": {"segregation_energy_eV": {"r²SCAN": 0.07, "PBEsol": 0.01, "RPBE": -0.04}, "agreement": "In r²SCAN the guest prefers the bulk. In PBEsol and RPBE the value is within 0.05 eV of zero. They span 0.11 eV, or 157% of the largest."}, "cohesion": {"method": "The cell is parted at the weakest cut that was found for the clean boundary (others may be as weak) by 13 Å of vacuum, with a dipole correction, and relaxed. The change in the work of separation is the guest's energy on the faces less that in its lowest form at the boundary (Rice and Wang's measure), so a positive one strengthens it and a negative one embrittles it. This is ideal brittle parting, with no plasticity, and it matters only as far as the guest gathers there. r²SCAN relaxed 6 of the potential's forms on the faces.", "lab_check": "Too few measurements could be compared to pass or fail our changes to cohesion in conducting compounds. r²SCAN had the right sign for 0 of 2 guests that mechanical tests find to strengthen NiAl's boundaries, or for 2 of 2 with the guest left where the cut finds it. No other compound was checked.", "doubts": ["Some of these results are doubtful; see the notes after them."], "with_the_guest_in_its_lowest_form_on_or_just_under_either_face": {"form": "in place of Si, 0.9 Å beneath the outermost plane of a face that ends in Si, though open to the vacuum", "r²SCAN": {"site_without_the_guest": {"neighbours": "2 Ni at a mean 2.29 Å and 2 Si at a mean 2.42 Å"}, "guest_off_that_site_A": 1.34, "guest_to_neighbours_A": {"Si": [2.39, 2.44, 2.52, 2.69], "Ni": [2.43, 2.65, 3.03]}, "largest_move_of_the_host_A": 0.16, "guest_Bader_charge_e": 0.08, "change_in_work_function_eV": -0.01, "segregation_energy_eV": 0.66}, "change_in_work_of_separation_eV_per_guest": {"r²SCAN": 0.59, "PBEsol": 0.43, "RPBE": 0.29}, "at_this_coverage": {"r²SCAN": {"J_m2": 0.07, "percent_of_the_clean_work": 3.4}}, "agreement": "The methods agree on the sign. In r²SCAN, PBEsol and RPBE it raises the work of this parting, which may not be the easiest. They span 0.30 eV, or 51% of the largest."}, "with_the_guest_left_where_that_cut_finds_it": "That cut misses the guest, which stays 2.3 Å under a face.", "notes_on_the_results": {"doubts": ["A form on the faces that relaxed about 0.2 eV lower isn't counted, since in it the guest and another defect lie apart.", "Relaxed again without the guest, the host of the form that the cut leaves ends in another form, 0.18 eV below the clean parted cell in r²SCAN. The guest's energies there count from that host. If it takes that form only once the guest has gone, they're too high by as much."]}}, "structure": {"about": "The lowest form at the boundary, relaxed in r²SCAN, in Å, from the guest outwards. The boundary is normal to z.", "cell": [[10.772, 0.0, 0.0], [5.386, 12.044, 0.0], [0.0, 0.0, 25.739]], "atoms": "Cu 0.00 0.00 0.00; Si 0.04 -2.17 -1.03; Si 0.04 1.29 -2.07; Ni 1.28 0.69 1.99; Ni -1.54 -1.83 0.72; Ni -1.48 1.96 -0.42; Si 2.50 0.02 0.10; Si -0.14 -1.09 2.42; Ni 1.43 -0.63 -2.18; Si -2.72 0.05 0.01; Si -0.13 2.40 1.37; Si 2.52 1.53 -2.06; Si -0.12 -3.55 1.32; Si 2.81 -2.33 -1.04; Si 2.56 -1.11 2.58; Si 0.07 3.68 -1.01; Si 2.61 2.49 1.28; Si -2.84 1.44 -2.22; Si -0.13 1.29 3.69; Si -2.79 -1.16 2.51; Si -3.09 -2.25 -1.02; Si -2.82 2.49 1.33; Si -1.52 -2.59 -2.81; Si 0.00 -0.17 -4.22; Ni 3.85 -1.74 0.87; Ni 1.28 -4.14 -0.41; Ni 4.03 1.70 -0.34; Ni 1.18 -2.91 3.16; Ni -1.32 1.70 -3.90; Ni 1.16 4.25 0.87; Ni -4.11 0.61 1.81; Ni -1.47 -0.51 4.30; Si 2.56 -3.54 1.40; Ni 2.62 3.68 -0.97; Ni -1.51 3.11 3.17; Si 2.61 1.31 3.71; Ni -4.15 -0.50 -2.26; Si -2.80 -3.60 1.37; Si -2.68 3.81 -1.09; Si -2.82 1.26 3.66; Si 2.44 -2.38 -3.38; Si -0.24 3.66 -3.33; Si 2.55 -0.04 -4.29; Si -0.13 -4.54 -2.23; Si -2.79 -0.11 -4.26; Si -5.41 -0.16 -0.04; Si -0.13 -2.28 4.91; Ni -1.41 -1.85 -4.93; Si -0.14 4.89 2.56; Si 2.76 3.71 -3.24; Si 2.72 -4.62 -2.16; Si -2.78 -4.58 -2.21; Ni 3.88 1.74 -3.94; Ni -1.43 -5.42 1.82; Ni 3.96 -0.49 4.36; Ni 1.22 1.92 5.45; Si 5.32 1.42 -2.19; Ni -4.05 -4.32 -0.34; Ni 3.97 3.11 3.17; Si -0.15 -5.96 -0.03; Si 2.57 -2.27 4.91; Si 5.30 2.45 1.35; Ni -4.16 -2.93 3.17; Si -0.14 -4.76 3.66; Ni -1.34 5.50 -2.01; Ni 1.35 -4.33 -3.95; Ni -5.46 -2.34 -0.98; Si -0.11 6.02 0.08; Si 2.58 4.88 2.54; Si -0.13 0.12 6.09; Si -0.07 2.38 -5.64; Si -2.82 -2.31 4.95; Si -5.49 -1.12 2.54; Si -0.12 3.74 4.91; Si -2.84 4.89 2.50; Ni 1.26 0.56 -6.15; Si 4.99 3.76 -1.03; Si 2.63 5.86 -0.04; Si 2.56 -4.73 3.67; Si 2.61 -5.99 0.03; Si 5.30 1.26 3.66; Ni 3.95 -1.81 -4.98; Si -2.79 -4.76 3.65; Si -2.74 2.39 -5.54; Ni 1.26 4.21 -4.96; Si -0.06 -3.62 -5.56; Si -5.49 -3.52 1.26; Si 2.59 2.42 -5.63; Si -5.33 -2.32 -3.25; Si 2.59 0.16 6.14; Si 2.59 3.73 4.95; Si -2.80 0.10 6.11; Si -2.83 3.73 4.94; Si -0.10 -1.24 -6.72; Si 5.34 -0.02 -4.31; Ni -1.47 -4.14 5.43; Ni 1.24 -1.63 6.70; Ni -4.15 1.88 5.44; Ni 1.24 5.53 4.34; Ni 3.93 5.56 -2.23; Si -2.79 -3.59 -5.56; Ni -4.23 -4.30 -3.95; Si 2.62 -3.64 -5.67; Si -2.75 -1.21 -6.70; Si -0.18 5.96 -4.29; Si 2.62 -1.20 -6.77; Ni -4.11 0.58 -6.12; Si -5.53 -4.47 -2.06; Si 5.29 4.88 2.51; Si -0.13 2.56 7.22; Si -2.69 5.85 -4.24; Si -5.49 -2.30 4.96; Si 2.65 6.00 -4.30; Ni 6.59 4.30 0.68; Si 6.53 3.42 -2.84; Si -0.09 -3.50 7.22; Si -0.08 1.19 -7.94; Si 5.30 2.43 -5.57; Ni -1.46 0.73 7.91; Ni -4.15 -1.66 6.75; Si 5.26 0.13 6.17; Ni 1.27 -2.99 -7.44; Si -5.51 -4.74 3.66; Ni -1.46 4.39 6.70; Si -2.78 2.52 7.23; Si 5.28 3.72 4.96; Ni -1.42 3.03 -7.43; Si 2.55 2.55 7.32; Si -0.07 4.82 -6.77; Ni -1.43 -5.44 -6.12; Si 2.56 -3.46 7.21; Si 2.62 1.22 -7.92; Si -2.79 1.22 -7.92; Si -0.11 -5.91 6.11; Si -2.79 -3.51 7.31; Si -0.01 -1.03 8.59; Si -5.49 -3.60 -5.65; Ni -1.44 -0.59 -8.52; Si 2.60 4.84 -6.76; Si -2.79 4.78 -6.73; Si -5.47 -1.18 -6.76; Si 2.57 -5.90 6.10; Ni 3.90 0.77 7.94; Ni -6.87 -5.38 1.86; Ni 3.92 4.37 6.75; Ni 3.95 3.06 -7.43; Si -2.83 -5.88 6.16; Si 5.28 5.91 -4.25; Ni -4.12 -2.96 -7.43; Si 2.50 -0.92 8.61; Si -2.84 -1.06 8.56; Si -0.10 -4.81 -7.92; Ni 6.67 4.17 -4.94; Si 5.29 2.52 7.31; Ni 3.96 -0.57 -8.56; Ni -1.35 -2.80 8.93; Si -0.09 -2.37 -9.20; Ni 1.14 3.24 8.94; Ni 1.23 -5.29 7.91; Si 0.09 1.26 9.52; Si 5.31 1.23 -7.90; Ni 6.62 5.53 4.31; Si -2.77 -4.79 -7.91; Si 2.61 -4.83 -7.95; Ni -6.87 -4.11 5.43; Si -5.53 -3.47 7.31; Si 5.32 4.81 -6.70; Si 2.62 -2.36 -9.19; Si -0.07 3.66 -9.18; Si -2.80 -2.34 -9.21; Ni 1.31 1.84 -9.69; Si -0.19 5.11 8.61; Si -5.49 -5.86 6.13; Ni 3.84 -2.79 8.94; Si -2.95 1.23 9.63; Ni 1.27 5.45 -8.56; Si -5.47 -0.96 8.61; Si 2.62 3.69 -9.20; Si -2.78 3.65 -9.20; Si -0.06 0.04 -10.29; Si -2.71 5.00 8.59; Si 2.60 5.06 8.61; Ni -4.18 -5.25 7.93; Ni -1.46 -4.18 -9.71; Si 2.63 0.05 -10.36; Si -2.80 0.04 -10.32; Ni -6.82 -5.46 -6.17; Ni -4.15 1.85 -9.71; Si -5.45 -4.80 -7.93; Si -0.26 -4.79 9.63; Si 4.01 1.53 10.05; Si -5.46 -2.34 -9.20; Si 2.78 -4.76 9.52; Ni 1.10 -0.48 10.95; Si -0.04 -2.63 10.82; Si 5.24 4.96 8.56; Ni 1.27 -1.72 -11.00; Si 5.27 3.68 -9.21; Si 2.43 -2.44 10.70; Si -0.26 3.58 10.70; Si -2.82 -2.50 10.66; Ni -4.14 -0.59 10.63; Si 2.62 3.51 10.64; Si 5.27 0.07 -10.37; Ni 6.73 3.22 8.93; Si -2.73 3.39 10.82; Si -0.07 2.48 -11.46; Si -4.07 -4.50 10.05; Ni -1.42 4.30 -11.00; Si -0.37 1.28 11.83; Si -0.11 -5.98 -10.32; Ni -4.18 -1.69 -11.05; Ni -1.37 0.68 -11.98; Ni 6.63 5.43 -8.53; Si 2.59 2.47 -11.55; Si 2.44 1.19 11.80; Si -0.12 -3.56 -11.60; Si -2.81 2.46 -11.60; Si 2.63 -5.98 -10.30; Si -5.46 -2.51 10.64; Si -2.81 -5.95 -10.37; Si 2.62 -3.54 -11.46; Ni -2.83 1.25 11.90; Si -2.82 -3.53 -11.51; Ni -1.60 5.54 10.95; Si 5.26 3.52 10.66; Ni 3.90 4.33 -11.06; Ni -6.77 -4.18 -9.70; Ni 3.94 5.43 10.63; Si -0.11 -1.08 -12.77; Ni -0.14 -4.77 11.90; Ni 3.95 0.67 -12.18; Ni 1.19 3.09 12.46; Si 5.26 2.49 -11.51; Ni -1.56 -2.80 12.53; Si 2.32 -4.74 11.83; Si -2.52 -4.84 11.84; Si 2.54 -1.09 -12.84; Si 5.56 1.18 11.84; Si -5.45 -5.97 -10.36; Si -2.85 -0.92 12.83; Ni 1.32 -5.34 -11.98; Si -5.49 -3.55 -11.55; Ni 3.88 -2.93 12.46; Si -0.15 4.93 -12.84; Ni -4.13 -5.35 -12.18; Si -5.64 -4.83 11.80; Si -2.80 4.94 -12.77; Si 2.61 4.91 12.85; Si -5.47 -1.11 12.85; Ni 6.52 3.22 12.53; Si 5.23 5.10 12.83"}, "run_times": ["relaxations with the learned potential PET-MAD, which propose the guest's sites, 3 runs (96 to 252 atoms): 94 to 1,170 s each on 16 vCPUs (AMD EPYC).", "r²SCAN relaxation, 2 runs (96 atoms): 52 to 55 s each on 8 vCPUs (AMD EPYC).", "r²SCAN single point, with a search for lower electronic states, in the DFT code, 2 runs (96 atoms): 406 to 416 s each on 8 vCPUs (AMD EPYC).", "PBEsol stresses of the perfect crystal, for its lattice, in the DFT code (3 atoms): 6 s on 16 vCPUs (AMD EPYC).", "PBEsol single point, with a search for lower electronic states, in the DFT code, 2 runs (96 atoms): 127 to 155 s each on 8 vCPUs (AMD EPYC).", "RPBE stresses of the perfect crystal, for its lattice, in the DFT code (3 atoms): 6 s on 16 vCPUs (AMD EPYC).", "RPBE single point, with a search for lower electronic states, in the DFT code, 2 runs (96 atoms): 200 to 210 s each on 8 vCPUs (AMD EPYC, Intel Xeon).", "r²SCAN relaxation, 2 runs (252 atoms): 16 to 18 s each on one H200.", "r²SCAN relaxation, 17 runs (252 atoms): 171 to 826 s each on 16 vCPUs (AMD EPYC, Intel Xeon, Intel Xeon 6975P-C).", "r²SCAN single point, with a search for lower electronic states, in the DFT code, 2 runs (252 atoms): 54 to 87 s each on one H200.", "r²SCAN single point, with a search for lower electronic states, in the DFT code, 12 runs (252 atoms): 58 to 94 s each on one H100.", "PBEsol single point, with a search for lower electronic states, in the DFT code, 4 runs (252 atoms): 39 to 42 s each on one H100.", "PBEsol single point, with a search for lower electronic states, in the DFT code, 2 runs (252 atoms): 28 to 39 s each on one H200.", "RPBE single point, with a search for lower electronic states, in the DFT code, 5 runs (252 atoms): 31 to 46 s each on one H100.", "r²SCAN relaxation, 3 runs (252 atoms): 17 to 29 s each on one H100.", "RPBE single point, with a search for lower electronic states, in the DFT code (252 atoms): 37 s on one H200."]}